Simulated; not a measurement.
{"formula": "Sc11Sb3O24", "space_group": "P1", "property": "Mössbauer parameters", "of": {"nucleus": "121Sb"}, "method": {"name": "r²SCAN", "program": "dft", "known_error": "In our tests its isomer shifts missed 16 measured ones by 0.5 mm/s on average, and its quadrupole couplings missed 83 measured ones of various elements, three of them Sb's, by 10% in the median."}, "notes": ["The parameters are for atoms at rest. Velocities are for the γ ray of 37.13 keV. The coupling is eQVzz, for the ground level's tabulated quadrupole moment Q of −543 mb (Stone, IAEA, INDC(NDS)-0833, 2021). A site's number counts its element's sites in the structure's order.", "The isomer shift is against InSb, from the density at the nucleus by a straight line that is fitted to the measured shifts of 16 sites. In our tests that line put InSb itself at +0.47 mm/s, and not at zero. How well it ranks similar crystals hasn't been tested.", "Spin–orbit coupling is left out, which can move the gradients at and beside Sb. In our tests it moved some heavy elements' by next to nothing, and Bi's in Bi₂Se₃ by over half.", "The remaining notes are on the crystal's structure and ground state.", "The gap in r²SCAN is typically 20 to 30% too narrow, by our tests."], "values": {"sites": {"Sb1": {"isomer_shift_mm_per_s": 8.38, "quadrupole_coupling_mm_per_s": -3.92, "Vzz_1e21_V_per_m2": 8.95, "asymmetry": 0.56, "Vzz_axis": "at 77° to its shortest bond (to O)"}, "Sb2": {"isomer_shift_mm_per_s": 7.5, "quadrupole_coupling_mm_per_s": 5.29, "Vzz_1e21_V_per_m2": -12.1, "asymmetry": 0.36, "Vzz_axis": "at 19° to its shortest bond (to O)"}, "Sb3": {"isomer_shift_mm_per_s": 8.17, "quadrupole_coupling_mm_per_s": -3.84, "Vzz_1e21_V_per_m2": 8.76, "asymmetry": 0.63, "Vzz_axis": "at 80° to its shortest bond (to O)"}}, "mean_isomer_shift_mm_per_s": 8.02}, "structure": {"cell": {"a": 7.86, "b": 7.888, "c": 7.935, "alpha": 71.56, "beta": 72.62, "gamma": 72.35}, "sites": [["Sc", "1a", 0, 0, 0], ["Sc", "1a", 0.0212, 0.7953, 0.6691], ["Sc", "1a", 0.1818, 0.3536, 0.8816], ["Sc", "1a", 0.218, 0.1567, 0.5544], ["Sc", "1a", 0.3196, 0.9736, 0.214], ["Sc", "1a", 0.5068, 0.5031, 0.4774], ["Sc", "1a", 0.5388, 0.287, 0.1694], ["Sc", "1a", 0.6856, 0.8661, 0.377], ["Sc", "1a", 0.7216, 0.6536, 0.0587], ["Sc", "1a", 0.8344, 0.4632, 0.6965], ["Sc", "1a", 0.895, 0.1862, 0.3487], ["Sb", "1a", 0.1105, 0.583, 0.2764], ["Sb", "1a", 0.4028, 0.6781, 0.8335], ["Sb", "1a", 0.6076, 0.0784, 0.7726], ["O", "1a", 0.0234, 0.3567, 0.4059], ["O", "1a", 0.0244, 0.2385, 0.7824], ["O", "1a", 0.1006, 0.1696, 0.1088], ["O", "1a", 0.1154, 0.9936, 0.4566], ["O", "1a", 0.1883, 0.8123, 0.1583], ["O", "1a", 0.2029, 0.8896, 0.781], ["O", "1a", 0.2497, 0.5113, 0.0394], ["O", "1a", 0.2905, 0.581, 0.6917], ["O", "1a", 0.3346, 0.4387, 0.3627], ["O", "1a", 0.3819, 0.2088, 0.6888], ["O", "1a", 0.4405, 0.0706, 0.364], ["O", "1a", 0.4739, 0.1585, 0.9992], ["O", "1a", 0.5187, 0.8399, 0.9004], ["O", "1a", 0.5278, 0.7498, 0.2784], ["O", "1a", 0.5973, 0.6721, 0.6063], ["O", "1a", 0.6058, 0.4923, 0.9364], ["O", "1a", 0.6953, 0.3051, 0.6351], ["O", "1a", 0.6965, 0.4086, 0.2594], ["O", "1a", 0.7481, 0.9874, 0.5529], ["O", "1a", 0.7803, 0.0863, 0.1882], ["O", "1a", 0.8282, 0.9356, 0.8676], ["O", "1a", 0.8881, 0.7168, 0.1847], ["O", "1a", 0.9379, 0.5627, 0.8614], ["O", "1a", 0.9737, 0.6612, 0.503]], "relaxed_in": "r²SCAN", "starting_structure": "a guess, made by putting other elements into another crystal's structure, and relaxing or resizing it with learned potentials"}, "ground_state": {"method": "r²SCAN", "program": "dft", "energy_above_hull_meV_per_atom": 0, "magnetic_order": "none"}, "notes_on_the_results": {"notes": ["By Löwdin's projections, Sb1's valence shell holds 0.97 s and 1.78 p electrons, of which the p orbital along the axis of Vzz holds 0.59 electrons, and the two across it 0.60 each on average; Sb2's valence shell holds 1.01 s and 1.76 p electrons, of which the p orbital along the axis of Vzz holds 0.59 electrons, and the two across it 0.58 each on average; Sb3's valence shell holds 0.98 s and 1.78 p electrons, of which the p orbital along the axis of Vzz holds 0.59 electrons, and the two across it 0.60 each on average. These counts move charge from anions to cations, so they compare only between sites with like neighbours, and to about 0.03 electron. In our tests an imbalance of under 0.2 electron followed the gradient poorly. In a few test crystals an s electron was worth about −19 mm/s of shift, and a p electron +1."]}, "run_times": {"this_property": ["r²SCAN single point with electric field gradients (38 atoms, 96 k-points): 47 s on 16 vCPUs (AMD EPYC).", "r²SCAN single point (38 atoms, 96 k-points): 63 s on 16 vCPUs (AMD EPYC).", "Together these used 29 vCPU-minutes."]}}